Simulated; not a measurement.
{"material": "amorphous Mg₀.₈Al₀.₂O₁.₁ on Si", "family": "amorphous insulators on silicon, germanium and other cubic channels", "design": {"channel": "Si", "host": "Mg", "guest": "Al", "share": 0.2, "nitrogen": 0}, "what": "one periodic stack of amorphous Mg₀.₈Al₀.₂O₁.₁ and Si(001), with two interfaces", "formula": "Al14Mg56O93Si88", "method": "A stack is periodic, with two abrupt interfaces on Si(001), and has no native oxide, interlayer, hydrogen or fixed charge. The insulator has just enough extra anions to take the electrons of the faces' cut bonds. The insulator was melted and quenched between the faces by the learned potential PET-MAD, with every mass set to 25 u, under restraints that keep the channel whole, its back bonds free of anions, the anions apart and the film unpolarised. Then r²SCAN relaxed it for up to about eight steps at one k-point, with the channel's inner planes held, and lined up the two sides by the potentials at their atoms. The insulator's edges are medians over 6 cells of the glass alone, which PET-MAD quenched and r²SCAN relaxed. They are from PBE0 with 1/ε∞ of exact exchange, in one snapshot of PET-MAD's zero-point and 300 K vibrations. The channel's edges are HSE06's at r²SCAN's lattice, with the valence edge raised as spin–orbit coupling raises r²SCAN's. The code is our DFT code, but for the channel's lattice and spin–orbit shift and the glass's ε∞, which are VASP's.", "check_against_measurements": {"summary": "This method failed its check, against internal photoemission from one group on 12 channels and photoemission from seven groups on silicon. Between channels, a change in the insulator's conduction edge over the channel's valence edge was 0.68 eV off (root mean square), where 0.5 was allowed and predicting no change gives 0.70. A change of insulator was 0.69 eV off for electrons, against 0.64, and 0.87 for holes, against 0.92. Without silica, both were about twice as far off as predicting no change. Against internal photoemission, the conduction edges of insulators other than silica lay 0.5 eV too low on silicon, on average, and 0.5 eV too high on germanium. Barriers for holes were 0.7 eV too high on average, and Al₂O₃'s and HfO₂'s on silicon 0.9 to 2.3 eV too high. Nine of the alloy channels weren't compared, SiGe among them. The channel's gap, which the barrier for electrons subtracts, is unchecked, as are the density, the permittivity and the bonds.", "properties": {}}, "caveats": ["The potential feels no long-range field, and it sets where the ions near the interface end up, and so the interface's dipole. Melting eight pairs again in r²SCAN moved their mean barriers by up to 0.7 eV, and the standard errors leave that out.", "A stack has a gap if r²SCAN gives it over 0.3 eV at its one k-point. The others are averaged in, and the mean is unsound if they are the majority.", "By our own rule, a cell is partly crystallised if its cations' strongest Bragg peak is over half a perfect crystal's. Glassy ones have 0.15 to 0.4 of it, and some lie between.", "The hybrid's gaps of these glasses can miss those of real films by about 2 eV either way. Silica's is 9.9 eV against a measured 8.9 (Afanas'ev and Stesmans, 2000)."], "against_photoemission": "This very pair wasn't compared. In the check's MgO on Si, the insulator's conduction edge over the channel's valence edge is 0.80 eV below one group's measured value, and the barrier for holes is 0.31 eV above what follows from that group's gap of the insulator. This design may miss by another amount.", "this_stack": {"electron_barrier_ev": 2.149, "hole_barrier_ev": 2.8, "r2scan_gap_at_one_k_point_ev": 1.168}, "mean_of_all_stacks": {"electron_barrier_ev": 1.665, "hole_barrier_ev": 3.286, "percent_with_a_gap": 90.0}, "partly_crystallised": false, "strongest_bragg_peak_of_the_cations": 0.168, "mean_atom_of_the_channel_faces": {"bonds_to_insulator_anions": 2.0, "bonds_to_insulator_cations": 0.188, "bonds_along_the_face": 0.0, "share_with_under_four_bonds": 0.0}, "largest_force_left_ev_angstrom": 0.16, "quench_ps": 13.8, "structure_from_learned_potential": {"lattice_angstrom": [[10.88, 0.0, 0.0], [0.0, 10.88, 0.0], [0.0, 0.0, 31.533]], "sites_fractional": [["Si", 0.0429, 0.0203, 0.434], ["Si", 0.2316, 0.2545, 0.4338], ["Si", 0.9801, 0.4757, 0.4339], ["Si", 0.2763, 0.7638, 0.4316], ["Si", 0.4799, 0.9744, 0.4317], ["Si", 0.7686, 0.2734, 0.4293], ["Si", 0.5367, 0.5132, 0.4312], ["Si", 0.7338, 0.7376, 0.4274], ["Si", 0.1178, 0.3746, 0.3872], ["Si", 0.3761, 0.1325, 0.3934], ["Si", 0.1374, 0.8766, 0.3887], ["Si", 0.3817, 0.6181, 0.3904], ["Si", 0.6331, 0.3765, 0.3847], ["Si", 0.8818, 0.1203, 0.3928], ["Si", 0.6188, 0.8729, 0.3856], ["Si", 0.8833, 0.6268, 0.3902], ["Si", 0.9967, 0.2458, 0.3451], ["Si", 0.2563, 0.007, 0.3459], ["Si", 0.004, 0.7538, 0.3465], ["Si", 0.2499, 0.4995, 0.3464], ["Si", 0.4996, 0.2499, 0.3462], ["Si", 0.7524, 0.0009, 0.3468], ["Si", 0.4966, 0.7457, 0.344], ["Si", 0.7569, 0.5064, 0.3443], ["Si", 0.125, 0.125, 0.3019], ["Si", 0.375, 0.375, 0.3019], ["Si", 0.125, 0.625, 0.3019], ["Si", 0.375, 0.875, 0.3019], ["Si", 0.625, 0.125, 0.3019], ["Si", 0.875, 0.375, 0.3019], ["Si", 0.625, 0.625, 0.3019], ["Si", 0.875, 0.875, 0.3019], ["Si", 0.0, 0.0, 0.2588], ["Si", 0.25, 0.25, 0.2588], ["Si", 0.0, 0.5, 0.2588], ["Si", 0.25, 0.75, 0.2588], ["Si", 0.5, 0.0, 0.2588], ["Si", 0.75, 0.25, 0.2588], ["Si", 0.5, 0.5, 0.2588], ["Si", 0.75, 0.75, 0.2588], ["Si", 0.125, 0.375, 0.2156], ["Si", 0.375, 0.125, 0.2156], ["Si", 0.125, 0.875, 0.2156], ["Si", 0.375, 0.625, 0.2156], ["Si", 0.625, 0.375, 0.2156], ["Si", 0.875, 0.125, 0.2156], ["Si", 0.625, 0.875, 0.2156], ["Si", 0.875, 0.625, 0.2156], ["Si", 0.0, 0.25, 0.1725], ["Si", 0.25, 0.0, 0.1725], ["Si", 0.0, 0.75, 0.1725], ["Si", 0.25, 0.5, 0.1725], ["Si", 0.5, 0.25, 0.1725], ["Si", 0.75, 0.0, 0.1725], ["Si", 0.5, 0.75, 0.1725], ["Si", 0.75, 0.5, 0.1725], ["Si", 0.125, 0.125, 0.1294], ["Si", 0.375, 0.375, 0.1294], ["Si", 0.125, 0.625, 0.1294], ["Si", 0.375, 0.875, 0.1294], ["Si", 0.625, 0.125, 0.1294], ["Si", 0.875, 0.375, 0.1294], ["Si", 0.625, 0.625, 0.1294], ["Si", 0.875, 0.875, 0.1294], ["Si", 0.9966, 0.0015, 0.0847], ["Si", 0.2541, 0.2455, 0.0876], ["Si", 0.9974, 0.5008, 0.0858], ["Si", 0.248, 0.7525, 0.0857], ["Si", 0.5015, 0.001, 0.0848], ["Si", 0.7489, 0.2518, 0.0824], ["Si", 0.5052, 0.4967, 0.087], ["Si", 0.7542, 0.7501, 0.0878], ["Si", 0.1328, 0.3762, 0.0471], ["Si", 0.3701, 0.1207, 0.0406], ["Si", 0.1168, 0.8698, 0.0409], ["Si", 0.387, 0.6313, 0.0471], ["Si", 0.6208, 0.3778, 0.0378], ["Si", 0.8778, 0.13, 0.0381], ["Si", 0.6478, 0.8884, 0.0451], ["Si", 0.8652, 0.6205, 0.042], ["Si", 0.0332, 0.2392, 0.0017], ["Si", 0.2192, 0.015, 0.9988], ["Si", 0.9682, 0.7615, 0.9992], ["Si", 0.2719, 0.4937, 0.0079], ["Si", 0.4662, 0.2723, 0.9983], ["Si", 0.7785, 0.9874, 0.9912], ["Si", 0.5347, 0.7463, 0.0093], ["Si", 0.721, 0.5278, 0.9931], ["Mg", 0.9733, 0.4037, 0.8244], ["Mg", 0.5074, 0.1581, 0.8924], ["Mg", 0.0249, 0.665, 0.7507], ["Mg", 0.4309, 0.4781, 0.8476], ["Al", 0.727, 0.7663, 0.761], ["O", 0.0866, 0.8277, 0.7264], ["O", 0.5695, 0.9852, 0.678], ["O", 0.731, 0.9323, 0.7608], ["O", 0.1735, 0.3704, 0.8243], ["Mg", 0.2164, 0.5268, 0.493], ["O", 0.1354, 0.1404, 0.4519], ["O", 0.4388, 0.0477, 0.6039], ["O", 0.7748, 0.4913, 0.5423], ["Mg", 0.5646, 0.1711, 0.5937], ["Al", 0.0456, 0.279, 0.9033], ["O", 0.039, 0.5838, 0.8141], ["O", 0.1098, 0.1029, 0.7161], ["O", 0.4262, 0.4328, 0.6891], ["Mg", 0.7169, 0.9061, 0.6915], ["Mg", 0.3471, 0.9876, 0.8026], ["O", 0.8852, 0.7305, 0.8758], ["O", 0.3368, 0.3278, 0.6123], ["Al", 0.7393, 0.5388, 0.5978], ["O", 0.5233, 0.7935, 0.6239], ["O", 0.6245, 0.6886, 0.7922], ["Mg", 0.271, 0.7855, 0.7217], ["O", 0.5294, 0.4308, 0.7989], ["Mg", 0.1329, 0.805, 0.5177], ["O", 0.8068, 0.499, 0.8375], ["Al", 0.2398, 0.0233, 0.6921], ["O", 0.7409, 0.178, 0.7862], ["Mg", 0.5763, 0.2507, 0.8097], ["Al", 0.3924, 0.8855, 0.935], ["O", 0.1577, 0.1368, 0.5684], ["Mg", 0.1204, 0.9609, 0.7701], ["O", 0.7864, 0.9983, 0.8517], ["O", 0.0218, 0.9627, 0.4823], ["O", 0.701, 0.2384, 0.4728], ["Mg", 0.2994, 0.5588, 0.6864], ["O", 0.2543, 0.9545, 0.9522], ["Mg", 0.8665, 0.0603, 0.7432], ["Mg", 0.6193, 0.8628, 0.5052], ["Mg", 0.5914, 0.1479, 0.5093], ["Mg", 0.4239, 0.3831, 0.9209], ["O", 0.4233, 0.8307, 0.8209], ["O", 0.6169, 0.641, 0.9799], ["Mg", 0.0247, 0.2882, 0.5822], ["O", 0.7326, 0.9277, 0.5484], ["Mg", 0.4039, 0.3742, 0.5163], ["O", 0.0259, 0.436, 0.8889], ["O", 0.817, 0.4622, 0.6394], ["Mg", 0.0951, 0.2172, 0.7669], ["O", 0.3421, 0.148, 0.6861], ["Mg", 0.4519, 0.6864, 0.7824], ["Mg", 0.7784, 0.1412, 0.8932], ["Al", 0.5214, 0.9034, 0.8564], ["O", 0.8676, 0.3796, 0.4463], ["Mg", 0.7868, 0.5579, 0.6952], ["O", 0.5794, 0.5355, 0.6076], ["Al", 0.4582, 0.9341, 0.6416], ["O", 0.1898, 0.5987, 0.7346], ["Mg", 0.2801, 0.3163, 0.6732], ["Mg", 0.9775, 0.1135, 0.67], ["Mg", 0.6594, 0.7973, 0.5842], ["O", 0.3237, 0.5185, 0.5428], ["O", 0.9956, 0.6941, 0.9533], ["O", 0.4946, 0.2325, 0.95], ["Al", 0.0217, 0.8614, 0.6768], ["O", 0.2193, 0.706, 0.4748], ["O", 0.7466, 0.0246, 0.9425], ["O", 0.1247, 0.1271, 0.9865], ["O", 0.2699, 0.3452, 0.4727], ["O", 0.2989, 0.4911, 0.8973], ["O", 0.5665, 0.7161, 0.5371], ["O", 0.4082, 0.2868, 0.8636], ["Mg", 0.8105, 0.3052, 0.7484], ["Mg", 0.2338, 0.4762, 0.5985], ["O", 0.3755, 0.7355, 0.9139], ["Mg", 0.5362, 0.6916, 0.6751], ["Mg", 0.3301, 0.1735, 0.5807], ["O", 0.5485, 0.5036, 0.8964], ["O", 0.2683, 0.1508, 0.8017], ["Mg", 0.9678, 0.5048, 0.9423], ["O", 0.4189, 0.6854, 0.7207], ["Al", 0.703, 0.034, 0.8052], ["O", 0.2898, 0.9567, 0.7448], ["O", 0.9571, 0.5686, 0.7032], ["O", 0.7931, 0.6914, 0.6023], ["O", 0.6406, 0.6234, 0.4447], ["O", 0.4272, 0.9884, 0.8943], ["Mg", 0.7816, 0.8754, 0.8961], ["O", 0.5479, 0.004, 0.4761], ["Mg", 0.5543, 0.6704, 0.9156], ["O", 0.2227, 0.3372, 0.7377], ["O", 0.2022, 0.5738, 0.9717], ["Mg", 0.7899, 0.3106, 0.5228], ["O", 0.6053, 0.2572, 0.6461], ["O", 0.7854, 0.4859, 0.9486], ["O", 0.0509, 0.4715, 0.5804], ["O", 0.1526, 0.4428, 0.6603], ["O", 0.2019, 0.8693, 0.57], ["Mg", 0.2386, 0.4815, 0.7776], ["O", 0.1789, 0.1903, 0.8902], ["O", 0.0161, 0.9327, 0.8989], ["O", 0.655, 0.2534, 0.875], ["O", 0.8699, 0.8676, 0.9842], ["Al", 0.0188, 0.7736, 0.9029], ["O", 0.0468, 0.7434, 0.6388], ["O", 0.8437, 0.196, 0.7021], ["O", 0.3127, 0.8867, 0.6655], ["O", 0.5185, 0.4648, 0.4795], ["O", 0.3754, 0.871, 0.4455], ["Mg", 0.1593, 0.5241, 0.8571], ["O", 0.7003, 0.7271, 0.7053], ["Mg", 0.9414, 0.7817, 0.59], ["O", 0.3205, 0.5984, 0.8179], ["O", 0.1078, 0.9858, 0.647], ["O", 0.3684, 0.3915, 0.9853], ["Mg", 0.3373, 0.2015, 0.7473], ["Mg", 0.0736, 0.4378, 0.7175], ["O", 0.9905, 0.0671, 0.7881], ["Mg", 0.0719, 0.1258, 0.5127], ["Mg", 0.004, 0.5425, 0.6419], ["Al", 0.2619, 0.6247, 0.9236], ["Al", 0.8936, 0.64, 0.8296], ["Mg", 0.2274, 0.777, 0.6224], ["Mg", 0.6397, 0.5771, 0.5089], ["Mg", 0.1831, 0.0066, 0.8925], ["Mg", 0.7083, 0.4248, 0.8874], ["Mg", 0.9646, 0.0373, 0.847], ["O", 0.1916, 0.9235, 0.8334], ["O", 0.7663, 0.8061, 0.4714], ["Mg", 0.956, 0.5505, 0.5343], ["O", 0.9667, 0.9577, 0.5701], ["O", 0.707, 0.4494, 0.736], ["O", 0.9181, 0.1922, 0.6187], ["O", 0.3162, 0.6243, 0.6263], ["Mg", 0.5297, 0.1533, 0.6914], ["Mg", 0.8807, 0.8755, 0.5141], ["Mg", 0.6813, 0.5217, 0.7931], ["O", 0.9748, 0.3515, 0.7653], ["O", 0.5504, 0.041, 0.826], ["Mg", 0.4953, 0.3972, 0.6342], ["O", 0.1526, 0.6924, 0.8887], ["Mg", 0.4451, 0.6372, 0.5796], ["Mg", 0.8423, 0.0916, 0.5708], ["O", 0.5112, 0.2235, 0.749], ["O", 0.7009, 0.192, 0.5575], ["O", 0.8883, 0.948, 0.686], ["O", 0.4564, 0.2225, 0.5398], ["Mg", 0.5328, 0.398, 0.7362], ["Al", 0.1138, 0.9922, 0.5901], ["Mg", 0.7857, 0.2806, 0.6499], ["O", 0.9349, 0.2006, 0.8754], ["O", 0.8666, 0.7135, 0.7807], ["Mg", 0.2701, 0.7617, 0.8439], ["O", 0.6163, 0.8153, 0.8883], ["O", 0.9428, 0.2266, 0.5309], ["O", 0.005, 0.3148, 0.9579], ["Al", 0.2601, 0.2499, 0.8453], ["O", 0.4849, 0.8465, 0.976], ["O", 0.9781, 0.7282, 0.5324], ["O", 0.0398, 0.5103, 0.4794]]}, "structure_after_r2scan": {"lattice_angstrom": [[10.88, 0.0, 0.0], [0.0, 10.88, 0.0], [0.0, 0.0, 31.533]], "sites_fractional": [["Si", 0.0367, 0.0215, 0.4344], ["Si", 0.2254, 0.2534, 0.4336], ["Si", 0.9766, 0.4769, 0.4317], ["Si", 0.2708, 0.766, 0.4313], ["Si", 0.4764, 0.9738, 0.4306], ["Si", 0.766, 0.2746, 0.4275], ["Si", 0.5309, 0.5132, 0.4315], ["Si", 0.7253, 0.7361, 0.4283], ["Si", 0.1162, 0.3748, 0.3863], ["Si", 0.3731, 0.1335, 0.3935], ["Si", 0.1326, 0.8783, 0.3888], ["Si", 0.3774, 0.6189, 0.3908], ["Si", 0.6288, 0.3784, 0.3843], ["Si", 0.8784, 0.1197, 0.3923], ["Si", 0.6157, 0.872, 0.3852], ["Si", 0.8777, 0.6294, 0.3904], ["Si", 0.9954, 0.2447, 0.3447], ["Si", 0.2548, 0.0063, 0.3459], ["Si", 0.0019, 0.7534, 0.3463], ["Si", 0.2493, 0.499, 0.3459], ["Si", 0.498, 0.2493, 0.3458], ["Si", 0.7507, 0.9992, 0.3463], ["Si", 0.4948, 0.7444, 0.3438], ["Si", 0.7552, 0.5064, 0.3441], ["Si", 0.125, 0.125, 0.3019], ["Si", 0.375, 0.375, 0.3019], ["Si", 0.125, 0.625, 0.3019], ["Si", 0.375, 0.875, 0.3019], ["Si", 0.625, 0.125, 0.3019], ["Si", 0.875, 0.375, 0.3019], ["Si", 0.625, 0.625, 0.3019], ["Si", 0.875, 0.875, 0.3019], ["Si", 0.0, 0.0, 0.2588], ["Si", 0.25, 0.25, 0.2588], ["Si", 0.0, 0.5, 0.2588], ["Si", 0.25, 0.75, 0.2588], ["Si", 0.5, 0.0, 0.2588], ["Si", 0.75, 0.25, 0.2588], ["Si", 0.5, 0.5, 0.2588], ["Si", 0.75, 0.75, 0.2588], ["Si", 0.125, 0.375, 0.2156], ["Si", 0.375, 0.125, 0.2156], ["Si", 0.125, 0.875, 0.2156], ["Si", 0.375, 0.625, 0.2156], ["Si", 0.625, 0.375, 0.2156], ["Si", 0.875, 0.125, 0.2156], ["Si", 0.625, 0.875, 0.2156], ["Si", 0.875, 0.625, 0.2156], ["Si", 0.0, 0.25, 0.1725], ["Si", 0.25, 0.0, 0.1725], ["Si", 0.0, 0.75, 0.1725], ["Si", 0.25, 0.5, 0.1725], ["Si", 0.5, 0.25, 0.1725], ["Si", 0.75, 0.0, 0.1725], ["Si", 0.5, 0.75, 0.1725], ["Si", 0.75, 0.5, 0.1725], ["Si", 0.125, 0.125, 0.1294], ["Si", 0.375, 0.375, 0.1294], ["Si", 0.125, 0.625, 0.1294], ["Si", 0.375, 0.875, 0.1294], ["Si", 0.625, 0.125, 0.1294], ["Si", 0.875, 0.375, 0.1294], ["Si", 0.625, 0.625, 0.1294], ["Si", 0.875, 0.875, 0.1294], ["Si", 0.9957, 0.0006, 0.0849], ["Si", 0.2549, 0.2436, 0.0878], ["Si", 0.9974, 0.4996, 0.086], ["Si", 0.2484, 0.751, 0.0858], ["Si", 0.5019, 0.9998, 0.0852], ["Si", 0.7473, 0.2524, 0.0825], ["Si", 0.5027, 0.498, 0.0859], ["Si", 0.7553, 0.7485, 0.0882], ["Si", 0.1297, 0.3716, 0.0478], ["Si", 0.3689, 0.1163, 0.0406], ["Si", 0.1143, 0.866, 0.0418], ["Si", 0.3814, 0.6296, 0.0447], ["Si", 0.617, 0.3754, 0.0367], ["Si", 0.8739, 0.1275, 0.0384], ["Si", 0.646, 0.8844, 0.0461], ["Si", 0.8636, 0.617, 0.0419], ["Si", 0.0307, 0.2346, 0.0022], ["Si", 0.215, 0.0109, 0.0001], ["Si", 0.9665, 0.7582, 0.9995], ["Si", 0.2653, 0.4859, 0.0069], ["Si", 0.4614, 0.2669, 0.9973], ["Si", 0.7745, 0.9811, 0.9926], ["Si", 0.5317, 0.7474, 0.0085], ["Si", 0.7174, 0.5271, 0.9927], ["Mg", 0.9603, 0.3927, 0.825], ["Mg", 0.498, 0.1448, 0.8912], ["Mg", 0.0083, 0.6527, 0.7455], ["Mg", 0.4188, 0.469, 0.8455], ["Al", 0.7201, 0.7658, 0.763], ["O", 0.0664, 0.8201, 0.7251], ["O", 0.5411, 0.9537, 0.6792], ["O", 0.7218, 0.9319, 0.7634], ["O", 0.1594, 0.3581, 0.823], ["Mg", 0.2087, 0.5284, 0.4904], ["O", 0.1285, 0.1408, 0.4518], ["O", 0.4274, 0.0397, 0.6025], ["O", 0.765, 0.4872, 0.5394], ["Mg", 0.5545, 0.1593, 0.5897], ["Al", 0.0389, 0.273, 0.9035], ["O", 0.0345, 0.5756, 0.8123], ["O", 0.0915, 0.0945, 0.718], ["O", 0.4112, 0.4167, 0.6863], ["Mg", 0.7062, 0.9197, 0.6968], ["Mg", 0.3297, 0.9776, 0.8003], ["O", 0.8821, 0.7257, 0.8747], ["O", 0.3162, 0.3234, 0.6093], ["Al", 0.718, 0.5252, 0.5939], ["O", 0.4945, 0.7766, 0.6231], ["O", 0.6132, 0.6859, 0.7921], ["Mg", 0.2486, 0.7758, 0.7209], ["O", 0.5182, 0.4237, 0.7971], ["Mg", 0.1182, 0.8016, 0.5183], ["O", 0.7982, 0.4935, 0.8362], ["Al", 0.2166, 0.0136, 0.6913], ["O", 0.725, 0.1764, 0.7878], ["Mg", 0.5567, 0.2429, 0.8088], ["Al", 0.3846, 0.8748, 0.9373], ["O", 0.1473, 0.1257, 0.5692], ["Mg", 0.101, 0.956, 0.769], ["O", 0.7804, 0.9933, 0.8537], ["O", 0.0108, 0.9653, 0.4823], ["O", 0.6968, 0.2415, 0.4708], ["Mg", 0.3139, 0.5618, 0.6876], ["O", 0.2482, 0.9467, 0.9542], ["Mg", 0.8574, 0.0653, 0.7462], ["Mg", 0.6079, 0.8612, 0.506], ["Mg", 0.5795, 0.1549, 0.5052], ["Mg", 0.4182, 0.3729, 0.9188], ["O", 0.4036, 0.8201, 0.8208], ["O", 0.6142, 0.6415, 0.979], ["Mg", 0.0095, 0.2911, 0.5909], ["O", 0.7202, 0.9165, 0.5514], ["Mg", 0.3906, 0.3735, 0.5185], ["O", 0.0185, 0.4303, 0.889], ["O", 0.7868, 0.452, 0.6376], ["Mg", 0.0832, 0.2125, 0.7686], ["O", 0.3199, 0.1366, 0.6835], ["Mg", 0.4401, 0.6768, 0.7831], ["Mg", 0.7701, 0.135, 0.8956], ["Al", 0.5037, 0.8912, 0.856], ["O", 0.8674, 0.3779, 0.4436], ["Mg", 0.765, 0.5583, 0.6929], ["O", 0.5568, 0.5046, 0.5907], ["Al", 0.4294, 0.9209, 0.6377], ["O", 0.1762, 0.59, 0.728], ["Mg", 0.2533, 0.3044, 0.6692], ["Mg", 0.9624, 0.115, 0.6708], ["Mg", 0.6356, 0.788, 0.5847], ["O", 0.3051, 0.5187, 0.5418], ["O", 0.9931, 0.6918, 0.9533], ["O", 0.4853, 0.2229, 0.949], ["Al", 0.0005, 0.8593, 0.676], ["O", 0.2115, 0.7099, 0.4745], ["O", 0.7378, 0.0158, 0.9441], ["O", 0.1228, 0.1235, 0.9868], ["O", 0.2607, 0.3436, 0.4728], ["O", 0.2925, 0.4818, 0.8953], ["O", 0.5441, 0.717, 0.536], ["O", 0.3999, 0.2751, 0.8611], ["Mg", 0.7929, 0.3043, 0.7492], ["Mg", 0.2111, 0.4677, 0.5949], ["O", 0.3734, 0.719, 0.9228], ["Mg", 0.5257, 0.7522, 0.6849], ["Mg", 0.3169, 0.1661, 0.5793], ["O", 0.5413, 0.4936, 0.8943], ["O", 0.2587, 0.1434, 0.7998], ["Mg", 0.9682, 0.4986, 0.9437], ["O", 0.4063, 0.6859, 0.7221], ["Al", 0.6945, 0.0323, 0.8085], ["O", 0.2712, 0.9456, 0.7432], ["O", 0.9377, 0.5532, 0.7], ["O", 0.766, 0.6783, 0.6024], ["O", 0.6343, 0.6214, 0.4461], ["O", 0.4067, 0.9737, 0.8938], ["Mg", 0.7688, 0.8651, 0.8957], ["O", 0.5439, 0.0043, 0.4751], ["Mg", 0.5474, 0.6579, 0.9152], ["O", 0.2029, 0.3308, 0.7348], ["O", 0.1879, 0.5537, 0.9694], ["Mg", 0.784, 0.3077, 0.5226], ["O", 0.5852, 0.2398, 0.644], ["O", 0.7817, 0.4845, 0.9484], ["O", 0.0306, 0.4769, 0.5789], ["O", 0.0882, 0.3737, 0.6516], ["O", 0.1878, 0.859, 0.5714], ["Mg", 0.2084, 0.4756, 0.7748], ["O", 0.1703, 0.1817, 0.8892], ["O", 0.0161, 0.9276, 0.9002], ["O", 0.6451, 0.244, 0.8762], ["O", 0.8696, 0.8654, 0.9851], ["Al", 0.0148, 0.7691, 0.9027], ["O", 0.0186, 0.742, 0.6379], ["O", 0.8238, 0.193, 0.7034], ["O", 0.2897, 0.8738, 0.664], ["O", 0.5034, 0.4609, 0.4788], ["O", 0.3721, 0.8713, 0.4446], ["Mg", 0.1514, 0.5129, 0.8563], ["O", 0.6937, 0.7364, 0.7072], ["Mg", 0.9114, 0.7771, 0.5893], ["O", 0.3037, 0.5868, 0.8149], ["O", 0.0906, 0.983, 0.6476], ["O", 0.3646, 0.3861, 0.9845], ["Mg", 0.3196, 0.1963, 0.7444], ["Mg", 0.0464, 0.4128, 0.7123], ["O", 0.9786, 0.0663, 0.7908], ["Mg", 0.0622, 0.1299, 0.5143], ["Mg", 0.9743, 0.5242, 0.6388], ["Al", 0.2545, 0.6134, 0.923], ["Al", 0.8891, 0.6322, 0.8289], ["Mg", 0.1982, 0.7599, 0.6225], ["Mg", 0.6137, 0.5675, 0.5139], ["Mg", 0.1838, 0.9975, 0.8927], ["Mg", 0.7014, 0.4153, 0.8865], ["Mg", 0.9601, 0.0322, 0.8496], ["O", 0.1736, 0.916, 0.8307], ["O", 0.7559, 0.8116, 0.4709], ["Mg", 0.942, 0.5495, 0.5314], ["O", 0.9533, 0.9529, 0.5698], ["O", 0.6911, 0.4472, 0.7343], ["O", 0.8924, 0.1836, 0.6198], ["O", 0.2855, 0.6068, 0.6269], ["Mg", 0.5046, 0.1366, 0.688], ["Mg", 0.869, 0.8761, 0.5142], ["Mg", 0.6691, 0.5175, 0.792], ["O", 0.9595, 0.3443, 0.7653], ["O", 0.5404, 0.0307, 0.8283], ["Mg", 0.4776, 0.3846, 0.6299], ["O", 0.1489, 0.6862, 0.8878], ["Mg", 0.4216, 0.6306, 0.5793], ["Mg", 0.8312, 0.0891, 0.5709], ["O", 0.4952, 0.2111, 0.7462], ["O", 0.6898, 0.1843, 0.5538], ["O", 0.8735, 0.9509, 0.687], ["O", 0.4436, 0.2167, 0.5384], ["Mg", 0.5196, 0.3862, 0.7339], ["Al", 0.0997, 0.9837, 0.5904], ["Mg", 0.7632, 0.272, 0.6507], ["O", 0.9247, 0.1973, 0.8767], ["O", 0.8585, 0.7055, 0.7803], ["Mg", 0.2413, 0.7507, 0.8369], ["O", 0.6028, 0.8061, 0.8875], ["O", 0.9368, 0.2308, 0.5346], ["O", 0.0013, 0.309, 0.9583], ["Al", 0.2499, 0.24, 0.8439], ["O", 0.4862, 0.8568, 0.9777], ["O", 0.9612, 0.7268, 0.5319], ["O", 0.0333, 0.5141, 0.4773]]}, "definitions": "The barrier for holes is the channel's valence edge less the insulator's, and that for electrons is the insulator's conduction edge less the channel's. By our own rule, the glass's valence edge passes over one filled level for every 20 anions, which in oxides usually puts it 0.2 to 0.7 eV under the highest, and with nitrogen can put it further. Its conduction edge passes over up to as many empty levels that are spread over fewer than ten atoms.", "run_times": ["r²SCAN and HSE06 on the channel's crystal in our DFT code (8 atoms): 26 s on 16 vCPUs (Intel Xeon).", "melt, quench and vibrations of the glass with PET-MAD, 6 runs (126 atoms): 2,616 to 4,400 s each on 4 vCPUs (AMD EPYC).", "r²SCAN relaxation of the glass in our DFT code, 6 runs (126 atoms): 61 to 354 s each on 16 vCPUs (AMD EPYC, Intel Xeon).", "levels of the glass in our DFT code, once with HSE06 and twice with dielectric-dependent PBE0, 6 runs (126 atoms): 252 to 393 s each on 16 vCPUs (AMD EPYC, Intel Xeon).", "melt and quench of the insulator on the channel with PET-MAD, 10 runs (251 atoms): 1,378 to 1,788 s each on 16 vCPUs (AMD EPYC).", "r²SCAN relaxation of the stack in our DFT code, 10 runs (251 atoms): 93 to 229 s each on 16 vCPUs (AMD EPYC, Intel Xeon)."]}